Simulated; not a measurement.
{"reaction": "[LaEt3]2 → 2 LaEt3", "what": "Splitting the dimer of triethyllanthanum, in the gas", "ligands": {"Et": "ethyl"}, "about": "Each species is calculated as one uncharged molecule in vacuum, in its lowest form found, whatever its form in a real solid, liquid or vapour. Molecules are chosen to fill series, and some have never been made.", "series": ["Splitting the dimer of MEt3, in the gas", "Splitting the dimer of LaZ3, in the gas"], "method": {"program": "The DFT code, in Gaussian basis sets, with all electrons and scalar relativity (X2C).", "structures": "Shapes, conformers and spins were searched with the learned potential OrbMol-v2. The lowest few of each spin were then relaxed in PBE0-D3(BJ), which also gave the harmonic vibrations. That used x2c-TZVPPall on C and H, and the energies' basis on other atoms.", "energies": "Single points on those structures, each with a search for lower electronic states, in x2c-TZVPPall (quadruple zeta from K on) with added diffuse functions, and with no counterpoise correction. Open shells are unrestricted, and so is a singlet where that lowers it. Each species has the spin that is lowest in ωB97M-V, which is the main method. ωB97M(2) is a double hybrid.", "thermal_terms": "An ideal gas at 1 bar, of rigid rotors with PBE0-D3(BJ)'s unscaled harmonic vibrations. The entropy of modes under about 100 cm⁻¹ is damped by Grimme's formula. Only one conformer counts, so entropies and free energies of floppy molecules are rough. All the methods share these terms, and the spin–orbit shift.", "charges_and_bond_orders": "Intrinsic charges and spin populations come from the DFT code's own form of intrinsic atomic orbitals, and bond orders are Wiberg–Mayer indices in similar orbitals.", "spin_orbit_coupling": "Its shift is that of self-consistent two-component PBE0, in a triple-zeta basis with spin–orbit core potentials on heavy atoms. A light degenerate radical has its first-order lowering instead, and a free F, Cl or Br atom has its hydride's shift plus that lowering (an atom's from the DFT code's built-in PBE atom)."}, "check_against_measurements": "This reaction counts as unchecked, as the check had too few cases like it. On 20 measured enthalpies of splitting dimers (halides of Li, Na, K, Al, Ga, In, Sn and Fe, and Al2Me6), ωB97M-V is off by a mean of 5 kJ/mol (3.1%), and passes the marks that were set beforehand.", "check_of_the_search": "Of 139 random reactions that were searched again, with 2.5 times the effort and other random starts, 0 of 263 species and 2 of 32 saddles came out over 4 kJ/mol lower. The largest fall in a barrier was 41 kJ/mol (13%). The reaction enthalpies moved by a mean of 0.1 kJ/mol (0.04%). That leaves out 1 whose repeat hadn't ended.", "products_less_reactants": {"enthalpy_at_298_K_kJ_per_mol": {"ωB97M-V": 201.3, "PBE0-D3(BJ)": 182.9, "r²SCAN-D4": 185.9, "ωB97M(2)": 207.8}, "agreement": "The 4 values agree on its sign. They span 25 kJ/mol, or 12% of ωB97M-V's.", "no_value": {"CCSD(T)": "A run failed, or lacked memory."}, "its_parts_kJ_per_mol": {"ωB97M-V electronic energy": 215.2, "spin–orbit shift": -0.4, "PBE0-D3(BJ) zero-point energy": -14.1, "heating to 298 K": 0.7}, "PBE0-D3(BJ)_entropy_at_298_K_J_per_mol_K": 190, "ωB97M-V_Gibbs_energy_at_1_bar_kJ_per_mol": {"298 K": 145, "500 K": 107, "700 K": 70}, "D3(BJ)_dispersion's_part_of_PBE0's_value_kJ_per_mol": 48.5}, "ceilings_on_the_rate": {"method": "A rough ceiling, as no path was searched: the equilibrium constant, times the rate at which the two products would rejoin if every collision of hard spheres 5 Å across did so, and at most kT/h. A barrier to rejoining, a change of spin or the need to line up makes the real rate lower, perhaps by powers of ten. It's the forward rate alone, in the high-pressure limit, so a small molecule at a reactor's pressure can be far slower, and a surface far faster. The rates aren't checked against measurements, and an error of 10 kJ/mol changes one 8-fold at 300 °C. The methods share their entropies, whose error can be tenfold too, and isn't in the spread.", "200 °C": {"log10_of_the_rate_per_s": {"ωB97M-V": -3.1, "PBE0-D3(BJ)": -1.0, "r²SCAN-D4": -1.4, "ωB97M(2)": -3.8}, "spread_across_methods_in_powers_of_ten": 2.7, "in_ωB97M-V": {"set_by": "the products' parting", "ΔH_kJ_per_mol": 200, "log10_of_the_prefactor_of_exp(−ΔH/RT)_per_s": 19.0}}, "300 °C": {"log10_of_the_rate_per_s": {"ωB97M-V": 0.7, "PBE0-D3(BJ)": 2.4, "r²SCAN-D4": 2.1, "ωB97M(2)": 0.1}, "spread_across_methods_in_powers_of_ten": 2.3, "in_ωB97M-V": {"set_by": "the products' parting", "ΔH_kJ_per_mol": 199, "log10_of_the_prefactor_of_exp(−ΔH/RT)_per_s": 18.8}}, "400 °C": {"log10_of_the_rate_per_s": {"ωB97M-V": 3.4, "PBE0-D3(BJ)": 4.8, "r²SCAN-D4": 4.6, "ωB97M(2)": 2.9}, "spread_across_methods_in_powers_of_ten": 1.9, "in_ωB97M-V": {"set_by": "the products' parting", "ΔH_kJ_per_mol": 197, "log10_of_the_prefactor_of_exp(−ΔH/RT)_per_s": 18.7}}}, "species": [{"species": "[LaEt3]2", "name": "triethyllanthanum dimer", "formula": "C12H30La2", "spin": "singlet", "starts_relaxed": {"by the learned potential": 100, "by DFT, until clearly higher": 4}, "in_PBE0-D3(BJ)": {"bonds_to_the_centre": [{"ligand": "Et", "count": 2, "binds": "bridging", "distances_Å": {"La–C": [2.657, 2.729]}, "sum_of_those_bonds'_orders": 0.82, "ligand's_intrinsic_charge_e": -0.3}, {"ligand": "Et", "count": 2, "binds": "bridging", "distances_Å": {"La–C": [2.636, 2.731]}, "sum_of_those_bonds'_orders": 0.83, "ligand's_intrinsic_charge_e": -0.3}, {"ligand": "Et", "count": 2, "distances_Å": {"La–C": 2.495}, "bond_order": 0.76, "relaxed_force_constant_N_per_m": 116, "ligand's_intrinsic_charge_e": -0.4}], "angles_degrees": {"C–La–C": [73, 74, 113, 117, 119, 122, 124, 125]}, "distance_between_the_centres_Å": 2.861, "bond_order_between_the_centres": 0.36, "centre's_charge_e": {"intrinsic": 1.0, "Bader": 1.82}, "dipole_moment_D": 0.14, "highest_filled_level_eV": -5.06, "orbital_gap_eV": 4.66, "zero_point_energy_kJ_per_mol": 988.8, "entropy_at_298_K_J_per_mol_K": 741, "strongest_harmonic_infrared_bands_[cm⁻¹,km/mol]": [[322, 138], [374, 273], [3014, 104], [3024, 169], [3054, 315]], "atoms_Å": "La 0.000 0.000 0.000; C 0.102 -2.903 -2.745; C 0.077 -2.287 -1.351; H -0.811 -2.687 -3.324; H 0.188 -3.994 -2.757; H 0.951 -2.545 -3.350; H -0.757 -2.728 -0.789; H 0.993 -2.590 -0.822; C -0.362 2.876 -2.733; C -0.238 2.253 -1.348; H -1.245 2.515 -3.284; H -0.458 3.967 -2.735; H 0.514 2.667 -3.367; H -1.108 2.559 -0.747; H 0.645 2.683 -0.850; C -2.916 -0.130 0.029; C -2.352 -0.145 -1.386; H -4.008 -0.157 0.086; H -2.577 -0.991 0.625; H -2.627 0.775 0.589; H -2.790 0.696 -1.945; H -2.697 -1.061 -1.891; La -0.174 -0.024 -2.855; C 0.205 -1.668 2.487; C 0.100 -0.149 2.489; H 0.002 -2.159 3.446; H 1.202 -2.009 2.179; H -0.503 -2.145 1.782; H -0.818 0.176 2.993; H 0.941 0.299 3.027; C 1.343 0.154 -5.447; C -0.165 -0.033 -5.350; H 1.635 1.197 -5.276; H 1.795 -0.136 -6.402; H 1.900 -0.437 -4.693; H -0.693 0.746 -5.908; H -0.465 -0.997 -5.778; C 2.860 0.259 -0.265; C 2.179 0.153 -1.625; H 2.694 -0.631 0.362; H 3.947 0.372 -0.310; H 2.511 1.126 0.320; H 2.598 -0.713 -2.157; H 2.451 1.037 -2.220"}}, {"species": "LaEt3", "name": "triethyllanthanum", "formula": "C6H15La", "spin": "singlet", "starts_relaxed": {"by the learned potential": 32, "by DFT, until clearly higher": 4}, "in_PBE0-D3(BJ)": {"bonds_to_the_centre": [{"ligand": "Et", "count": 3, "distances_Å": {"La–C": 2.468}, "bond_order": 0.8, "relaxed_force_constant_N_per_m": 122, "ligand's_intrinsic_charge_e": -0.35}], "angles_degrees": {"C–La–C": [119]}, "centre's_charge_e": {"intrinsic": 1.04, "Bader": 1.8}, "dipole_moment_D": 1.23, "highest_filled_level_eV": -5.54, "orbital_gap_eV": 4.75, "zero_point_energy_kJ_per_mol": 487.4, "entropy_at_298_K_J_per_mol_K": 466, "strongest_harmonic_infrared_bands_[cm⁻¹,km/mol]": [[445, 128], [853, 98], [2609, 548], [3054, 94], [3130, 78]], "atoms_Å": "La 0.000 0.000 0.000; C 0.560 -0.728 2.739; C 1.149 -1.503 1.584; H -0.091 0.150 2.429; H 1.300 -0.255 3.387; H -0.112 -1.312 3.371; H 0.833 -2.549 1.579; H 2.240 -1.463 1.568; C 0.749 2.789 -0.119; C 1.305 1.783 -1.098; H 0.149 3.576 -0.579; H 0.033 2.349 0.647; H 1.502 3.267 0.510; H 2.392 1.693 -1.031; H 1.032 2.010 -2.131; C -2.888 0.082 -0.076; C -2.099 -0.754 -1.055; H -3.540 -0.496 0.581; H -3.491 0.866 -0.538; H -2.249 0.666 0.661; H -2.252 -0.440 -2.090; H -2.326 -1.819 -0.972"}}], "notes_on_the_results": {"remarks": ["The dimer is bridged by 4 Et."]}, "run_times": ["search over shapes, conformers and spins, with the learned potential OrbMol-v2, 2 runs (22 to 44 atoms): 189 to 1,575 s each on 4 vCPUs (AMD EPYC).", "PBE0-D3(BJ) relaxations and vibrations, in the DFT code (44 atoms): 1,795 s on 32 vCPUs (Intel Xeon).", "single points in four functionals, with PBE0's charges and bond orders, in the DFT code (44 atoms): 282 s on 32 vCPUs (AMD EPYC).", "PBE0-D3(BJ) relaxations and vibrations, in the DFT code (22 atoms): 468 s on 8 vCPUs (AMD EPYC).", "single points in four functionals, with PBE0's charges and bond orders, in the DFT code (22 atoms): 243 s on 8 vCPUs (AMD EPYC).", "PBE0 single points without and with spin–orbit coupling, in the DFT code (44 atoms): 47 s on 16 vCPUs (AMD EPYC).", "CCSD(T), not tried on CPUs once it had given no value on a GPU: 1 s on 4 vCPUs (AMD EPYC).", "PBE0 single points without and with spin–orbit coupling, in the DFT code (22 atoms): 13 s on 8 vCPUs (AMD EPYC).", "CCSD(T) in a triple-zeta basis, and MP2 in a quadruple-zeta one, in the DFT code (22 atoms): 482 s on 32 vCPUs (AMD EPYC)."]}